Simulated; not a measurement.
{"series": "interstitial H in a stack of Al₀.₅Ga₀.₅N on GaN(0001), by its depth at interface 2, the N face, (000-1), of GaN against Al₀.₅Ga₀.₅N", "what_changes": "its depth, and with it the local bonds and strain, and the potential of any built-in field, which in a glass is an accident of this small cell", "about": "These values are gathered from the members' own records, and the series may have further members that aren't given here. A pair of members is compared in the methods that have both. The methods disagree on it if two put it in opposite orders, each by more than any stated margin, and it's otherwise too close to tell if one is within that margin. Signs are counted likewise. A percentage is null where the mean size is within the margin. Agreement between methods doesn't show that they're right.", "quantities": [{"quantity": "the formation energy of charge −1, in eV, with atoms exchanged with their elements and the Fermi level at the valence edge of GaN", "methods_and_checks": ["Plane-wave PAW DFT, with waves that fade out about a cutoff of 510 eV and end at 561, the one k-point (¼, ¼, ¼) and 0.01 eV of Gaussian smearing. The meta-GGA r²SCAN and the screened hybrid HSE06 each relaxed all the atoms, at a fixed lattice. Each cell is a periodic stack of 200 to 350 atoms or so, and a charge's images are corrected for in a model of layered dielectrics. Each charge has the lowest form that a search found near that site with the charge kept at the defect. Where a level lies outside the stack's gap, one of its charges is only metastable, and may lie several eV over a form that gives its carrier to the bands. A layer's band edges are calculated apart, in the same functional on a k-mesh, and lined up by the potential at its inner atoms. They are the bulk material's, and lack a thin layer's confinement, though a monolayer's are those of the lone sheet. A crystal's have r²SCAN's shift from spin–orbit coupling, which nothing else has, and a glass's lie in the tails of its bands. Against 10 measured levels of dangling bonds at Si and SiC under SiO₂, HSE06 was 0.58 eV off on average (28% of the gap). That failed our check, as it did no better between like cases than predicting no change. On Si its +1/0 levels were on average 0.31 eV too low (28%), and its 0/−1 levels 0.13 eV too high (12%). On SiC those of a C adatom over a second-layer C, which may not be the measured centre, were 2.01 eV too high (62%). Against 46 measured levels of main-group defects in bulk crystals, placed in the middle of such stacks' channels, HSE06 gave a value for 43, and was 0.13 eV off on average (7% of the gap). That missed our marks, but beat predicting no change between like cases. Against 24 measured levels of transition metals placed likewise, HSE06 was 0.18 eV off on average (13% of the gap). That passed our check. Against 7 measured valence offsets of heterojunctions, HSE06 was 0.12 eV off on average (23% of their size). That missed our marks, but beat predicting no change between like cases. HSE06's isotropic hyperfine couplings were a median of 22% from 9 measured ones. That missed our marks, but beat predicting no change between like cases."], "members": [{"member": "4.8 Å into the Al₀.₅Ga₀.₅N from interface 1, the Ga face, (0001), of GaN under Al₀.₅Ga₀.₅N (started beside N233)", "note": "Its own record counts from the other face of GaN, whose edge differs by -0.25 eV in HSE06. In charge 0 the atoms ended in different forms in HSE06 and r²SCAN, so part of their difference is one of structure. In HSE06's charge 0 the H is no atom or hydride, but still a proton on an anion, and each electron beyond charge +1 lies on the stack's own atoms beside it.", "HSE06": 4.64, "HISS": 5.1, "r²SCAN": 4.07}, {"member": "5.4 Å into the Al₀.₅Ga₀.₅N from interface 2, the N face, (000-1), of GaN against Al₀.₅Ga₀.₅N (started beside N270)", "note": "Its own record counts from the other face of GaN, whose edge differs by -0.25 eV in HSE06. In charge 0 the atoms ended in different forms in HSE06 and r²SCAN, so part of their difference is one of structure. In HSE06's charge 0 the H is no atom or hydride, but still a proton on an anion, and each electron beyond charge +1 lies on the stack's own atoms beside it.", "HSE06": 4.71, "HISS": 5.2, "r²SCAN": 4.13}, {"member": "2.9 Å into the Al₀.₅Ga₀.₅N from interface 2, the N face, (000-1), of GaN against Al₀.₅Ga₀.₅N (started beside N297)", "HSE06": 4.77, "HISS": 5.25, "r²SCAN": 4.18}, {"member": "0.3 Å into the Al₀.₅Ga₀.₅N from interface 2, the N face, (000-1), of GaN against Al₀.₅Ga₀.₅N (started beside N1)", "HSE06": 4.73, "HISS": 5.17, "r²SCAN": 4.14}, {"member": "4.9 Å into the GaN from interface 2, the N face, (000-1), of GaN against Al₀.₅Ga₀.₅N (started beside N41)", "HSE06": 5.03, "HISS": 5.54, "r²SCAN": 4.41}, {"member": "5.5 Å into the GaN from interface 1, the Ga face, (0001), of GaN under Al₀.₅Ga₀.₅N (started beside N65)", "HSE06": 5.04, "HISS": 5.56, "r²SCAN": 4.42}], "agreement": {"margin": 0.05, "all methods": {"on_each_member's_sign": {"agree": 6, "disagree": 0}, "on_each_pair's_order": {"agree": 11, "disagree": 0, "too_close_to_tell": 4}}, "HISS against HSE06": {"on_each_member's_sign": {"agree": 6, "disagree": 0}, "on_each_pair's_order": {"agree": 11, "disagree": 0, "too_close_to_tell": 4}, "mean_difference": 0.483, "mean_absolute_difference_as_percent_of_the_mean_size": 10.0, "mean_absolute_difference_in_changes_between_members_as_percent_of_their_mean_size": 18.7}, "r²SCAN against HSE06": {"on_each_member's_sign": {"agree": 6, "disagree": 0}, "on_each_pair's_order": {"agree": 11, "disagree": 0, "too_close_to_tell": 4}, "mean_difference": -0.595, "mean_absolute_difference_as_percent_of_the_mean_size": 12.3, "mean_absolute_difference_in_changes_between_members_as_percent_of_their_mean_size": 12.3}}}, {"quantity": "the level +1/−1, in eV over the valence edge of GaN", "methods_and_checks": ["Plane-wave PAW DFT, with waves that fade out about a cutoff of 510 eV and end at 561, the one k-point (¼, ¼, ¼) and 0.01 eV of Gaussian smearing. The meta-GGA r²SCAN and the screened hybrid HSE06 each relaxed all the atoms, at a fixed lattice. Each cell is a periodic stack of 200 to 350 atoms or so, and a charge's images are corrected for in a model of layered dielectrics. Each charge has the lowest form that a search found near that site with the charge kept at the defect. Where a level lies outside the stack's gap, one of its charges is only metastable, and may lie several eV over a form that gives its carrier to the bands. A layer's band edges are calculated apart, in the same functional on a k-mesh, and lined up by the potential at its inner atoms. They are the bulk material's, and lack a thin layer's confinement, though a monolayer's are those of the lone sheet. A crystal's have r²SCAN's shift from spin–orbit coupling, which nothing else has, and a glass's lie in the tails of its bands. Against 10 measured levels of dangling bonds at Si and SiC under SiO₂, HSE06 was 0.58 eV off on average (28% of the gap). That failed our check, as it did no better between like cases than predicting no change. On Si its +1/0 levels were on average 0.31 eV too low (28%), and its 0/−1 levels 0.13 eV too high (12%). On SiC those of a C adatom over a second-layer C, which may not be the measured centre, were 2.01 eV too high (62%). Against 46 measured levels of main-group defects in bulk crystals, placed in the middle of such stacks' channels, HSE06 gave a value for 43, and was 0.13 eV off on average (7% of the gap). That missed our marks, but beat predicting no change between like cases. Against 24 measured levels of transition metals placed likewise, HSE06 was 0.18 eV off on average (13% of the gap). That passed our check. Against 7 measured valence offsets of heterojunctions, HSE06 was 0.12 eV off on average (23% of their size). That missed our marks, but beat predicting no change between like cases. HSE06's isotropic hyperfine couplings were a median of 22% from 9 measured ones. That missed our marks, but beat predicting no change between like cases."], "members": [{"member": "in charge +1, 5.3 Å into the Al₀.₅Ga₀.₅N from interface 1, the Ga face, (0001), of GaN under Al₀.₅Ga₀.₅N; in charge −1, 4.8 Å into the Al₀.₅Ga₀.₅N from interface 1, the Ga face, (0001), of GaN under Al₀.₅Ga₀.₅N (started beside N233)", "note": "Its own record counts from the other face of GaN, whose edge differs by -0.25 eV in HSE06. In charge 0 the atoms ended in different forms in HSE06 and r²SCAN, so part of their difference is one of structure. In HSE06's charge 0 the H is no atom or hydride, but still a proton on an anion, and each electron beyond charge +1 lies on the stack's own atoms beside it.", "HSE06": 2.55, "HISS": 3.01, "TASK": 2.1, "r²SCAN": 1.97}, {"member": "in charge +1, 4.8 Å into the Al₀.₅Ga₀.₅N from interface 2, the N face, (000-1), of GaN against Al₀.₅Ga₀.₅N; in charge −1, 5.4 Å into the Al₀.₅Ga₀.₅N from interface 2, the N face, (000-1), of GaN against Al₀.₅Ga₀.₅N (started beside N270)", "note": "Its own record counts from the other face of GaN, whose edge differs by -0.25 eV in HSE06. In charge 0 the atoms ended in different forms in HSE06 and r²SCAN, so part of their difference is one of structure. In HSE06's charge 0 the H is no atom or hydride, but still a proton on an anion, and each electron beyond charge +1 lies on the stack's own atoms beside it.", "HSE06": 2.63, "HISS": 3.1, "TASK": 2.2, "r²SCAN": 2.04}, {"member": "in charge +1, 2.3 Å into the Al₀.₅Ga₀.₅N from interface 2, the N face, (000-1), of GaN against Al₀.₅Ga₀.₅N; in charge −1, 2.9 Å into the Al₀.₅Ga₀.₅N from interface 2, the N face, (000-1), of GaN against Al₀.₅Ga₀.₅N (started beside N297)", "HSE06": 2.68, "HISS": 3.14, "TASK": 2.25, "r²SCAN": 2.08}, {"member": "in charge +1, 0.2 Å into the GaN from interface 2, the N face, (000-1), of GaN against Al₀.₅Ga₀.₅N; in charge −1, 0.3 Å into the Al₀.₅Ga₀.₅N from interface 2, the N face, (000-1), of GaN against Al₀.₅Ga₀.₅N (started beside N1)", "HSE06": 2.7, "HISS": 3.13, "TASK": 2.24, "r²SCAN": 2.1}, {"member": "in charge +1, 2.8 Å into the GaN from interface 2, the N face, (000-1), of GaN against Al₀.₅Ga₀.₅N; in charge −1, 4.9 Å into the GaN from interface 2, the N face, (000-1), of GaN against Al₀.₅Ga₀.₅N (started beside N41)", "HSE06": 2.93, "HISS": 3.4, "TASK": 2.47, "r²SCAN": 2.3}, {"member": "in charge +1, 5.4 Å into the GaN from interface 2, the N face, (000-1), of GaN against Al₀.₅Ga₀.₅N; in charge −1, 5.5 Å into the GaN from interface 1, the Ga face, (0001), of GaN under Al₀.₅Ga₀.₅N (started beside N65)", "HSE06": 2.91, "HISS": 3.39, "TASK": 2.47, "r²SCAN": 2.29}], "agreement": {"margin": 0.05, "HISS against HSE06": {"on_each_member's_sign": {"agree": 6, "disagree": 0}, "on_each_pair's_order": {"agree": 11, "disagree": 0, "too_close_to_tell": 4}, "mean_difference": 0.462, "mean_absolute_difference_as_percent_of_the_mean_size": 16.9, "mean_absolute_difference_in_changes_between_members_as_percent_of_their_mean_size": 10.5}, "TASK against HSE06": {"on_each_member's_sign": {"agree": 6, "disagree": 0}, "on_each_pair's_order": {"agree": 11, "disagree": 0, "too_close_to_tell": 4}, "mean_difference": -0.445, "mean_absolute_difference_as_percent_of_the_mean_size": 16.3, "mean_absolute_difference_in_changes_between_members_as_percent_of_their_mean_size": 9.1}, "r²SCAN against HSE06": {"on_each_member's_sign": {"agree": 6, "disagree": 0}, "on_each_pair's_order": {"agree": 12, "disagree": 0, "too_close_to_tell": 3}, "mean_difference": -0.603, "mean_absolute_difference_as_percent_of_the_mean_size": 22.1, "mean_absolute_difference_in_changes_between_members_as_percent_of_their_mean_size": 12.3}}}, {"quantity": "the formation energy of charge +1, in eV, with atoms exchanged with their elements and the Fermi level at the valence edge of GaN", "methods_and_checks": ["Plane-wave PAW DFT, with waves that fade out about a cutoff of 510 eV and end at 561, the one k-point (¼, ¼, ¼) and 0.01 eV of Gaussian smearing. The meta-GGA r²SCAN and the screened hybrid HSE06 each relaxed all the atoms, at a fixed lattice. Each cell is a periodic stack of 200 to 350 atoms or so, and a charge's images are corrected for in a model of layered dielectrics. Each charge has the lowest form that a search found near that site with the charge kept at the defect. Where a level lies outside the stack's gap, one of its charges is only metastable, and may lie several eV over a form that gives its carrier to the bands. A layer's band edges are calculated apart, in the same functional on a k-mesh, and lined up by the potential at its inner atoms. They are the bulk material's, and lack a thin layer's confinement, though a monolayer's are those of the lone sheet. A crystal's have r²SCAN's shift from spin–orbit coupling, which nothing else has, and a glass's lie in the tails of its bands. Against 10 measured levels of dangling bonds at Si and SiC under SiO₂, HSE06 was 0.58 eV off on average (28% of the gap). That failed our check, as it did no better between like cases than predicting no change. On Si its +1/0 levels were on average 0.31 eV too low (28%), and its 0/−1 levels 0.13 eV too high (12%). On SiC those of a C adatom over a second-layer C, which may not be the measured centre, were 2.01 eV too high (62%). Against 46 measured levels of main-group defects in bulk crystals, placed in the middle of such stacks' channels, HSE06 gave a value for 43, and was 0.13 eV off on average (7% of the gap). That missed our marks, but beat predicting no change between like cases. Against 24 measured levels of transition metals placed likewise, HSE06 was 0.18 eV off on average (13% of the gap). That passed our check. Against 7 measured valence offsets of heterojunctions, HSE06 was 0.12 eV off on average (23% of their size). That missed our marks, but beat predicting no change between like cases. HSE06's isotropic hyperfine couplings were a median of 22% from 9 measured ones. That missed our marks, but beat predicting no change between like cases."], "members": [{"member": "5.3 Å into the Al₀.₅Ga₀.₅N from interface 1, the Ga face, (0001), of GaN under Al₀.₅Ga₀.₅N (started beside N233)", "note": "Its own record counts from the other face of GaN, whose edge differs by -0.25 eV in HSE06. In charge 0 the atoms ended in different forms in HSE06 and r²SCAN, so part of their difference is one of structure. In HSE06's charge 0 the H is no atom or hydride, but still a proton on an anion, and each electron beyond charge +1 lies on the stack's own atoms beside it.", "HSE06": -0.46, "HISS": -0.91, "r²SCAN": 0.14}, {"member": "4.8 Å into the Al₀.₅Ga₀.₅N from interface 2, the N face, (000-1), of GaN against Al₀.₅Ga₀.₅N (started beside N270)", "note": "Its own record counts from the other face of GaN, whose edge differs by -0.25 eV in HSE06. In charge 0 the atoms ended in different forms in HSE06 and r²SCAN, so part of their difference is one of structure. In HSE06's charge 0 the H is no atom or hydride, but still a proton on an anion, and each electron beyond charge +1 lies on the stack's own atoms beside it.", "HSE06": -0.55, "HISS": -1.0, "r²SCAN": 0.05}, {"member": "2.3 Å into the Al₀.₅Ga₀.₅N from interface 2, the N face, (000-1), of GaN against Al₀.₅Ga₀.₅N (started beside N297)", "HSE06": -0.59, "HISS": -1.03, "r²SCAN": 0.01}, {"member": "0.2 Å into the GaN from interface 2, the N face, (000-1), of GaN against Al₀.₅Ga₀.₅N (started beside N1)", "HSE06": -0.66, "HISS": -1.1, "r²SCAN": -0.05}, {"member": "2.8 Å into the GaN from interface 2, the N face, (000-1), of GaN against Al₀.₅Ga₀.₅N (started beside N41)", "HSE06": -0.82, "HISS": -1.26, "r²SCAN": -0.19}, {"member": "5.4 Å into the GaN from interface 2, the N face, (000-1), of GaN against Al₀.₅Ga₀.₅N (started beside N65)", "HSE06": -0.77, "HISS": -1.21, "r²SCAN": -0.16}], "agreement": {"margin": 0.05, "all methods": {"on_each_member's_sign": {"agree": 2, "disagree": 1, "too_close_to_tell": 3}, "on_each_pair's_order": {"agree": 13, "disagree": 0, "too_close_to_tell": 2}}, "HISS against HSE06": {"on_each_member's_sign": {"agree": 6, "disagree": 0}, "on_each_pair's_order": {"agree": 13, "disagree": 0, "too_close_to_tell": 2}, "mean_difference": -0.443, "mean_absolute_difference_as_percent_of_the_mean_size": 69.1, "mean_absolute_difference_in_changes_between_members_as_percent_of_their_mean_size": 3.2}, "r²SCAN against HSE06": {"on_each_member's_sign": {"agree": 2, "disagree": 1, "too_close_to_tell": 3}, "on_each_pair's_order": {"agree": 13, "disagree": 0, "too_close_to_tell": 2}, "mean_difference": 0.608, "mean_absolute_difference_as_percent_of_the_mean_size": 94.8, "mean_absolute_difference_in_changes_between_members_as_percent_of_their_mean_size": 7.5}}}, {"quantity": "the level 0/−1, in eV over the valence edge of GaN", "methods_and_checks": ["Plane-wave PAW DFT, with waves that fade out about a cutoff of 510 eV and end at 561, the one k-point (¼, ¼, ¼) and 0.01 eV of Gaussian smearing. The meta-GGA r²SCAN and the screened hybrid HSE06 each relaxed all the atoms, at a fixed lattice. Each cell is a periodic stack of 200 to 350 atoms or so, and a charge's images are corrected for in a model of layered dielectrics. Each charge has the lowest form that a search found near that site with the charge kept at the defect. Where a level lies outside the stack's gap, one of its charges is only metastable, and may lie several eV over a form that gives its carrier to the bands. A layer's band edges are calculated apart, in the same functional on a k-mesh, and lined up by the potential at its inner atoms. They are the bulk material's, and lack a thin layer's confinement, though a monolayer's are those of the lone sheet. A crystal's have r²SCAN's shift from spin–orbit coupling, which nothing else has, and a glass's lie in the tails of its bands. Against 10 measured levels of dangling bonds at Si and SiC under SiO₂, HSE06 was 0.58 eV off on average (28% of the gap). That failed our check, as it did no better between like cases than predicting no change. On Si its +1/0 levels were on average 0.31 eV too low (28%), and its 0/−1 levels 0.13 eV too high (12%). On SiC those of a C adatom over a second-layer C, which may not be the measured centre, were 2.01 eV too high (62%). Against 46 measured levels of main-group defects in bulk crystals, placed in the middle of such stacks' channels, HSE06 gave a value for 43, and was 0.13 eV off on average (7% of the gap). That missed our marks, but beat predicting no change between like cases. Against 24 measured levels of transition metals placed likewise, HSE06 was 0.18 eV off on average (13% of the gap). That passed our check. Against 7 measured valence offsets of heterojunctions, HSE06 was 0.12 eV off on average (23% of their size). That missed our marks, but beat predicting no change between like cases. HSE06's isotropic hyperfine couplings were a median of 22% from 9 measured ones. That missed our marks, but beat predicting no change between like cases."], "members": [{"member": "in charge 0, 6.3 Å into the Al₀.₅Ga₀.₅N from interface 1, the Ga face, (0001), of GaN under Al₀.₅Ga₀.₅N; in charge −1, 4.8 Å into the Al₀.₅Ga₀.₅N from interface 1, the Ga face, (0001), of GaN under Al₀.₅Ga₀.₅N (started beside N233)", "note": "In HSE06 these two charges are never the lowest together. Its own record counts from the other face of GaN, whose edge differs by -0.25 eV in HSE06. In charge 0 the atoms ended in different forms in HSE06 and r²SCAN, so part of their difference is one of structure. In HSE06's charge 0 the H is no atom or hydride, but still a proton on an anion, and each electron beyond charge +1 lies on the stack's own atoms beside it.", "HSE06": 1.67, "HISS": 2.11, "TASK": 0.97, "r²SCAN": 1.16}, {"member": "in charge 0, 6.3 Å into the Al₀.₅Ga₀.₅N from interface 1, the Ga face, (0001), of GaN under Al₀.₅Ga₀.₅N; in charge −1, 5.4 Å into the Al₀.₅Ga₀.₅N from interface 2, the N face, (000-1), of GaN against Al₀.₅Ga₀.₅N (started beside N270)", "note": "In HSE06 these two charges are never the lowest together. Its own record counts from the other face of GaN, whose edge differs by -0.25 eV in HSE06. In charge 0 the atoms ended in different forms in HSE06 and r²SCAN, so part of their difference is one of structure. In HSE06's charge 0 the H is no atom or hydride, but still a proton on an anion, and each electron beyond charge +1 lies on the stack's own atoms beside it.", "HSE06": 1.74, "HISS": 2.22, "TASK": 1.08, "r²SCAN": 1.22}, {"member": "in charge 0, 2.6 Å into the Al₀.₅Ga₀.₅N from interface 2, the N face, (000-1), of GaN against Al₀.₅Ga₀.₅N; in charge −1, 2.9 Å into the Al₀.₅Ga₀.₅N from interface 2, the N face, (000-1), of GaN against Al₀.₅Ga₀.₅N (started beside N297)", "note": "In HSE06 these two charges are never the lowest together.", "HSE06": 1.78, "HISS": 2.14, "TASK": 1.25, "r²SCAN": 1.27}, {"member": "in charge 0, 0.1 Å into the Al₀.₅Ga₀.₅N from interface 2, the N face, (000-1), of GaN against Al₀.₅Ga₀.₅N; in charge −1, 0.3 Å into the Al₀.₅Ga₀.₅N from interface 2, the N face, (000-1), of GaN against Al₀.₅Ga₀.₅N (started beside N1)", "note": "In HSE06 these two charges are never the lowest together.", "HSE06": 1.78, "HISS": 2.1, "TASK": 1.21, "r²SCAN": 1.27}, {"member": "in charge 0, 5.1 Å into the GaN from interface 2, the N face, (000-1), of GaN against Al₀.₅Ga₀.₅N; in charge −1, 4.9 Å into the GaN from interface 2, the N face, (000-1), of GaN against Al₀.₅Ga₀.₅N (started beside N41)", "note": "In HSE06 these two charges are never the lowest together.", "HSE06": 2.02, "HISS": 2.41, "TASK": 1.47, "r²SCAN": 1.49}, {"member": "in charge 0, 5.3 Å into the GaN from interface 1, the Ga face, (0001), of GaN under Al₀.₅Ga₀.₅N; in charge −1, 5.5 Å into the GaN from interface 1, the Ga face, (0001), of GaN under Al₀.₅Ga₀.₅N (started beside N65)", "note": "In HSE06 these two charges are never the lowest together.", "HSE06": 2.02, "HISS": 2.42, "TASK": 1.48, "r²SCAN": 1.49}], "agreement": {"margin": 0.05, "HISS against HSE06": {"on_each_member's_sign": {"agree": 6, "disagree": 0}, "on_each_pair's_order": {"agree": 9, "disagree": 0, "too_close_to_tell": 6}, "mean_difference": 0.398, "mean_absolute_difference_as_percent_of_the_mean_size": 21.7, "mean_absolute_difference_in_changes_between_members_as_percent_of_their_mean_size": 40.5}, "TASK against HSE06": {"on_each_member's_sign": {"agree": 6, "disagree": 0}, "on_each_pair's_order": {"agree": 11, "disagree": 0, "too_close_to_tell": 4}, "mean_difference": -0.592, "mean_absolute_difference_as_percent_of_the_mean_size": 32.2, "mean_absolute_difference_in_changes_between_members_as_percent_of_their_mean_size": 47.5}, "r²SCAN against HSE06": {"on_each_member's_sign": {"agree": 6, "disagree": 0}, "on_each_pair's_order": {"agree": 11, "disagree": 0, "too_close_to_tell": 4}, "mean_difference": -0.518, "mean_absolute_difference_as_percent_of_the_mean_size": 28.2, "mean_absolute_difference_in_changes_between_members_as_percent_of_their_mean_size": 6.6}}}, {"quantity": "the level +1/0, in eV over the valence edge of GaN", "methods_and_checks": ["Plane-wave PAW DFT, with waves that fade out about a cutoff of 510 eV and end at 561, the one k-point (¼, ¼, ¼) and 0.01 eV of Gaussian smearing. The meta-GGA r²SCAN and the screened hybrid HSE06 each relaxed all the atoms, at a fixed lattice. Each cell is a periodic stack of 200 to 350 atoms or so, and a charge's images are corrected for in a model of layered dielectrics. Each charge has the lowest form that a search found near that site with the charge kept at the defect. Where a level lies outside the stack's gap, one of its charges is only metastable, and may lie several eV over a form that gives its carrier to the bands. A layer's band edges are calculated apart, in the same functional on a k-mesh, and lined up by the potential at its inner atoms. They are the bulk material's, and lack a thin layer's confinement, though a monolayer's are those of the lone sheet. A crystal's have r²SCAN's shift from spin–orbit coupling, which nothing else has, and a glass's lie in the tails of its bands. Against 10 measured levels of dangling bonds at Si and SiC under SiO₂, HSE06 was 0.58 eV off on average (28% of the gap). That failed our check, as it did no better between like cases than predicting no change. On Si its +1/0 levels were on average 0.31 eV too low (28%), and its 0/−1 levels 0.13 eV too high (12%). On SiC those of a C adatom over a second-layer C, which may not be the measured centre, were 2.01 eV too high (62%). Against 46 measured levels of main-group defects in bulk crystals, placed in the middle of such stacks' channels, HSE06 gave a value for 43, and was 0.13 eV off on average (7% of the gap). That missed our marks, but beat predicting no change between like cases. Against 24 measured levels of transition metals placed likewise, HSE06 was 0.18 eV off on average (13% of the gap). That passed our check. Against 7 measured valence offsets of heterojunctions, HSE06 was 0.12 eV off on average (23% of their size). That missed our marks, but beat predicting no change between like cases. HSE06's isotropic hyperfine couplings were a median of 22% from 9 measured ones. That missed our marks, but beat predicting no change between like cases."], "members": [{"member": "in charge +1, 5.3 Å into the Al₀.₅Ga₀.₅N from interface 1, the Ga face, (0001), of GaN under Al₀.₅Ga₀.₅N; in charge 0, 6.3 Å into the Al₀.₅Ga₀.₅N from interface 1, the Ga face, (0001), of GaN under Al₀.₅Ga₀.₅N (started beside N233)", "note": "In HSE06 these two charges are never the lowest together. Its own record counts from the other face of GaN, whose edge differs by -0.25 eV in HSE06. In charge 0 the atoms ended in different forms in HSE06 and r²SCAN, so part of their difference is one of structure. In HSE06's charge 0 the H is no atom or hydride, but still a proton on an anion, and each electron beyond charge +1 lies on the stack's own atoms beside it.", "HSE06": 3.43, "HISS": 3.9, "TASK": 3.23, "r²SCAN": 2.77}, {"member": "in charge +1, 4.8 Å into the Al₀.₅Ga₀.₅N from interface 2, the N face, (000-1), of GaN against Al₀.₅Ga₀.₅N; in charge 0, 6.3 Å into the Al₀.₅Ga₀.₅N from interface 1, the Ga face, (0001), of GaN under Al₀.₅Ga₀.₅N (started beside N270)", "note": "In HSE06 these two charges are never the lowest together. Its own record counts from the other face of GaN, whose edge differs by -0.25 eV in HSE06. In charge 0 the atoms ended in different forms in HSE06 and r²SCAN, so part of their difference is one of structure. In HSE06's charge 0 the H is no atom or hydride, but still a proton on an anion, and each electron beyond charge +1 lies on the stack's own atoms beside it.", "HSE06": 3.53, "HISS": 3.99, "TASK": 3.31, "r²SCAN": 2.86}, {"member": "in charge +1, 2.3 Å into the Al₀.₅Ga₀.₅N from interface 2, the N face, (000-1), of GaN against Al₀.₅Ga₀.₅N; in charge 0, 2.6 Å into the Al₀.₅Ga₀.₅N from interface 2, the N face, (000-1), of GaN against Al₀.₅Ga₀.₅N (started beside N297)", "note": "In HSE06 these two charges are never the lowest together.", "HSE06": 3.58, "HISS": 4.14, "TASK": 3.25, "r²SCAN": 2.9}, {"member": "in charge +1, 0.2 Å into the GaN from interface 2, the N face, (000-1), of GaN against Al₀.₅Ga₀.₅N; in charge 0, 0.1 Å into the Al₀.₅Ga₀.₅N from interface 2, the N face, (000-1), of GaN against Al₀.₅Ga₀.₅N (started beside N1)", "note": "In HSE06 these two charges are never the lowest together.", "HSE06": 3.61, "HISS": 4.16, "TASK": 3.27, "r²SCAN": 2.93}, {"member": "in charge +1, 2.8 Å into the GaN from interface 2, the N face, (000-1), of GaN against Al₀.₅Ga₀.₅N; in charge 0, 5.1 Å into the GaN from interface 2, the N face, (000-1), of GaN against Al₀.₅Ga₀.₅N (started beside N41)", "note": "In HSE06 these two charges are never the lowest together.", "HSE06": 3.84, "HISS": 4.4, "TASK": 3.47, "r²SCAN": 3.12}, {"member": "in charge +1, 5.4 Å into the GaN from interface 2, the N face, (000-1), of GaN against Al₀.₅Ga₀.₅N; in charge 0, 5.3 Å into the GaN from interface 1, the Ga face, (0001), of GaN under Al₀.₅Ga₀.₅N (started beside N65)", "note": "In HSE06 these two charges are never the lowest together.", "HSE06": 3.79, "HISS": 4.35, "TASK": 3.47, "r²SCAN": 3.09}], "agreement": {"margin": 0.05, "HISS against HSE06": {"on_each_member's_sign": {"agree": 6, "disagree": 0}, "on_each_pair's_order": {"agree": 12, "disagree": 0, "too_close_to_tell": 3}, "mean_difference": 0.527, "mean_absolute_difference_as_percent_of_the_mean_size": 14.5, "mean_absolute_difference_in_changes_between_members_as_percent_of_their_mean_size": 27.3}, "TASK against HSE06": {"on_each_member's_sign": {"agree": 6, "disagree": 0}, "on_each_pair's_order": {"agree": 9, "disagree": 0, "too_close_to_tell": 6}, "mean_difference": -0.297, "mean_absolute_difference_as_percent_of_the_mean_size": 8.2, "mean_absolute_difference_in_changes_between_members_as_percent_of_their_mean_size": 42.7}, "r²SCAN against HSE06": {"on_each_member's_sign": {"agree": 6, "disagree": 0}, "on_each_pair's_order": {"agree": 12, "disagree": 0, "too_close_to_tell": 3}, "mean_difference": -0.685, "mean_absolute_difference_as_percent_of_the_mean_size": 18.9, "mean_absolute_difference_in_changes_between_members_as_percent_of_their_mean_size": 13.6}}}, {"quantity": "the formation energy of charge 0, in eV, with atoms exchanged with their elements", "methods_and_checks": ["Plane-wave PAW DFT, with waves that fade out about a cutoff of 510 eV and end at 561, the one k-point (¼, ¼, ¼) and 0.01 eV of Gaussian smearing. The meta-GGA r²SCAN and the screened hybrid HSE06 each relaxed all the atoms, at a fixed lattice. Each cell is a periodic stack of 200 to 350 atoms or so, and a charge's images are corrected for in a model of layered dielectrics. Each charge has the lowest form that a search found near that site with the charge kept at the defect. Where a level lies outside the stack's gap, one of its charges is only metastable, and may lie several eV over a form that gives its carrier to the bands. A layer's band edges are calculated apart, in the same functional on a k-mesh, and lined up by the potential at its inner atoms. They are the bulk material's, and lack a thin layer's confinement, though a monolayer's are those of the lone sheet. A crystal's have r²SCAN's shift from spin–orbit coupling, which nothing else has, and a glass's lie in the tails of its bands. Against 10 measured levels of dangling bonds at Si and SiC under SiO₂, HSE06 was 0.58 eV off on average (28% of the gap). That failed our check, as it did no better between like cases than predicting no change. On Si its +1/0 levels were on average 0.31 eV too low (28%), and its 0/−1 levels 0.13 eV too high (12%). On SiC those of a C adatom over a second-layer C, which may not be the measured centre, were 2.01 eV too high (62%). Against 46 measured levels of main-group defects in bulk crystals, placed in the middle of such stacks' channels, HSE06 gave a value for 43, and was 0.13 eV off on average (7% of the gap). That missed our marks, but beat predicting no change between like cases. Against 24 measured levels of transition metals placed likewise, HSE06 was 0.18 eV off on average (13% of the gap). That passed our check. Against 7 measured valence offsets of heterojunctions, HSE06 was 0.12 eV off on average (23% of their size). That missed our marks, but beat predicting no change between like cases. HSE06's isotropic hyperfine couplings were a median of 22% from 9 measured ones. That missed our marks, but beat predicting no change between like cases."], "members": [{"member": "6.3 Å into the Al₀.₅Ga₀.₅N from interface 1, the Ga face, (0001), of GaN under Al₀.₅Ga₀.₅N (started beside N233)", "note": "Its own record counts from the other face of GaN, whose edge differs by -0.25 eV in HSE06. In charge 0 the atoms ended in different forms in HSE06 and r²SCAN, so part of their difference is one of structure. In HSE06's charge 0 the H is no atom or hydride, but still a proton on an anion, and each electron beyond charge +1 lies on the stack's own atoms beside it.", "HSE06": 2.97, "HISS": 2.98, "r²SCAN": 2.9}, {"member": "6.3 Å into the Al₀.₅Ga₀.₅N from interface 1, the Ga face, (0001), of GaN under Al₀.₅Ga₀.₅N (started beside N270)", "note": "Its own record counts from the other face of GaN, whose edge differs by -0.25 eV in HSE06. In charge 0 the atoms ended in different forms in HSE06 and r²SCAN, so part of their difference is one of structure. In HSE06's charge 0 the H is no atom or hydride, but still a proton on an anion, and each electron beyond charge +1 lies on the stack's own atoms beside it.", "HSE06": 2.97, "HISS": 2.98, "r²SCAN": 2.91}, {"member": "2.6 Å into the Al₀.₅Ga₀.₅N from interface 2, the N face, (000-1), of GaN against Al₀.₅Ga₀.₅N (started beside N297)", "HSE06": 2.99, "HISS": 3.1, "r²SCAN": 2.91}, {"member": "0.1 Å into the Al₀.₅Ga₀.₅N from interface 2, the N face, (000-1), of GaN against Al₀.₅Ga₀.₅N (started beside N1)", "HSE06": 2.95, "HISS": 3.07, "r²SCAN": 2.87}, {"member": "5.1 Å into the GaN from interface 2, the N face, (000-1), of GaN against Al₀.₅Ga₀.₅N (started beside N41)", "HSE06": 3.02, "HISS": 3.13, "r²SCAN": 2.93}, {"member": "5.3 Å into the GaN from interface 1, the Ga face, (0001), of GaN under Al₀.₅Ga₀.₅N (started beside N65)", "HSE06": 3.02, "HISS": 3.13, "r²SCAN": 2.93}], "agreement": {"margin": 0.05, "all methods": {"on_each_member's_sign": {"agree": 6, "disagree": 0}, "on_each_pair's_order": {"agree": 2, "disagree": 0, "too_close_to_tell": 13}}, "HISS against HSE06": {"on_each_member's_sign": {"agree": 6, "disagree": 0}, "on_each_pair's_order": {"agree": 2, "disagree": 0, "too_close_to_tell": 13}, "mean_difference": 0.0783, "mean_absolute_difference_as_percent_of_the_mean_size": 2.6, "mean_absolute_difference_in_changes_between_members_as_percent_of_their_mean_size": null}, "r²SCAN against HSE06": {"on_each_member's_sign": {"agree": 6, "disagree": 0}, "on_each_pair's_order": {"agree": 2, "disagree": 0, "too_close_to_tell": 13}, "mean_difference": -0.0783, "mean_absolute_difference_as_percent_of_the_mean_size": 2.6, "mean_absolute_difference_in_changes_between_members_as_percent_of_their_mean_size": null}}}]}